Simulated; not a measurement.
{"step": "SiFCH3* → SiCH3* + F*", "face": "C49-TiSi₂(021)", "about": "Part of a network of reactions for the thermal atomic layer deposition of TiSi2 on itself. The slab was cut from the crystal at rev-vdW-DF2's lattice (a = 3.537, b = 13.585, c = 3.572 Å), and is 8.6 Å thick, with its lowest 56% of atoms held and Si outermost. In rev-vdW-DF2 it had the lowest surface energy, by only 0.1%, of 34 endings of 9 low-index faces that aren't polar, each in its smallest cell, at chemical potentials midway between those of the film's equilibria with its two neighbouring solids. In rev-vdW-DF2's tests of this slab with Cl, CO and an adatom, a finer k-mesh than the energies' moved an energy of adsorption by up to 0.010 eV (0.7%), a wider cell (where the site was the same) by 0.01 eV (0.8%), and more held layers by 0.04 eV (3.3%), where the percentages are of those energies' mean size. By rev-vdW-DF2's static energies this ending would take up more Si even at the film's Si-poor limit, so a lone fragment here binds to a face that would probably be partly covered. The solid TiSi2 of a cycle's reactions is the usual form, against which this one's static energy is -0.015 eV an atom in rev-vdW-DF2. The film is taken to be this form of the crystal, though it may grow in another, or be amorphous.", "method": "Plane-wave PAW DFT in our DFT code. rev-vdW-DF2 made the structures and vibrations, from starts that learned potentials proposed, and r²SCAN+rVV10, optB88-vdW and RPBE are single points on those structures. optB88-vdW is close kin to rev-vdW-DF2, so their agreement shows little, and RPBE has no dispersion, so it binds large fragments too weakly. A star marks what is adsorbed. Each fragment is alone in its cell on a clean face, where a film that grows is crowded and rough. Energies are electronic, with no zero-point energy unless they say so. The slab is Ti30Si60, with its lowest 50 atoms held, in a cell of 1.36 nm² by 25 Å, with a dipole correction. Its k-mesh is 2×2 shifted for structures and 3×3 for energies, which are extrapolated from a Gaussian smearing of 0.2 eV. Each energy had a search for lower electronic states. rev-vdW-DF2's also tested for a magnet, and the other methods have spin only where it found one. Wavenumbers are with the slab held still, so by the reduced mass the stretch of a bond to one of its atoms is too low, by up to about half where that atom is much the lighter. Reactants and products are each at their lowest found, and apart, from runs that aren't among those timed here. Atoms count as bonded within 1.22 times the sum of their covalent radii plus 0.1 Å, and hollows of different stacking aren't told apart.", "search": "The learned potential PET-MAD began 18 scans and 40 guesses with the bonds half made, and refined the lowest, which it also tried at 24 other places. Another learned potential climbed from 32 copies of the lowest tops. DFT tried 3 of the lowest paths, and a lower one may exist. Moves between sites and conformers are taken to be faster than the step. One calculator jumped between all these structures, which is the likely cause of any warning on its trajectory's energy.", "known_errors": ["Against 15 barriers of small molecules on Ru, Rh, Ir and NiAl, derived from measurements (three are those of functionals that match molecular beams, one of them RPBE), the mean absolute error was 0.41 eV (46% of the mean size) in rev-vdW-DF2, 0.50 (55%) in r²SCAN+rVV10, 0.35 (39%) in optB88-vdW and 0.16 (18%) in RPBE. On average rev-vdW-DF2 put the 7 from the gas 0.56 eV (77%) too low, the 5 splittings on the surface 0.29 eV (31%) too low and the 3 recombinations 0.28 eV (22%) too high. In rev-vdW-DF2, 29 differences between them of over 0.2 eV (0.87 on average) were 58% off, and 86% had the right sign. So rev-vdW-DF2 missed our pass mark (0.2 eV and 25%, with differences under 50% off and 85% right in sign). RPBE met it. Trends between faces are barely tested. No measured case had a halogen, a precursor or a large ligand, or was on Mo or a silicide.", "A random 162 steps were searched again on PET-MAD alone, about three times as hard and from another seed. In rev-vdW-DF2 its top was over 0.1 eV lower (about 14% of a typical barrier) in 24, and that much higher in 11. Only 10 of the lower ones were converged saddles that lead to the products, and those were at most 0.5 eV lower.", "As a test of the program alone, VASP made r²SCAN+rVV10 single points on the same structures for 1099 steps of smaller fragments without spin. Its barriers differed from our DFT code's by a mean 0.004 eV (0.6% of their mean size), and by at most 0.03."], "outcome": "The top is a saddle that was converged on DFT's forces, with a negative curvature along its mode. DFT relaxations from its two sides gave the structures before and after it. Those could stop at 0.05 eV/Å, so either may be a shelf and no true minimum.", "top_above_the_reactants_eV": {"rev-vdW-DF2": 0.57, "r²SCAN+rVV10": 0.73, "optB88-vdW": 0.61, "RPBE": 0.63, "range": "0.16 eV, 25% of their mean size (0.16 eV without RPBE)"}, "reaction_energy_eV": {"rev-vdW-DF2": -0.23, "r²SCAN+rVV10": -0.22, "optB88-vdW": -0.14, "RPBE": -0.11, "range": "0.12 eV, 69% of their mean size (0.09 eV without RPBE)", "signs": "agree"}, "rates": {"about": "By transition-state theory, at kT/h over the highest in free energy of the top and the two sides, with no tunnelling, diffusion or count of equivalent paths. Where two fragments meet, a constant is per site, and is to be multiplied by both coverages. The adsorbate's atoms vibrate harmonically on a rigid slab, with imaginary modes and those under 50 cm⁻¹ raised to that, which understates the entropy of what is loosely bound.", "°C": [200, 300, 400], "forward": {"rev-vdW-DF2_zero_point_change_to_the_top_eV": -0.03, "rev-vdW-DF2_prefactor_over_the_top_at_300_°C_per_s": "2.7e+12", "log10_rate_constant_per_s": {"rev-vdW-DF2": [6.6, 7.6, 8.4], "r²SCAN+rVV10": [4.9, 6.3, 7.2], "optB88-vdW": [6.2, 7.3, 8.1], "RPBE": [5.9, 7.1, 7.9], "range": [1.7, 1.3, 1.2], "range_without_RPBE": [1.7, 1.3, 1.2]}}, "backward": {"rev-vdW-DF2_zero_point_change_to_the_top_eV": -0.01, "rev-vdW-DF2_prefactor_over_the_top_at_300_°C_per_s": "4.1e+12", "log10_rate_constant_per_s": {"rev-vdW-DF2": [4.2, 5.7, 6.7], "r²SCAN+rVV10": [2.6, 4.3, 5.6], "optB88-vdW": [4.7, 6.1, 7.1], "RPBE": [4.7, 6.1, 7.1], "range": [2.1, 1.8, 1.5], "range_without_RPBE": [2.1, 1.8, 1.5]}}}, "in_rev-vdW-DF2": {"apart": {"SiFCH3*": "Si to 2 Si", "SiCH3*": "Si to 4 Si and 2 Ti", "F*": "F to 1 Si and 1 Ti"}, "along_the_path": {"before": {"eV_against_the_top_on_the_structures_mesh": -0.48, "parting_Si5–F6_Å": 1.63, "bonded": "Si to 2 Si and 1 Ti"}, "top": {"eV_against_the_top_on_the_structures_mesh": 0.0, "parting_Si5–F6_Å": 2.01, "bonded": "Si to 2 Si and 1 Ti; F to 1 Si"}, "after": {"eV_against_the_top_on_the_structures_mesh": -0.48, "parting_Si5–F6_Å": 3.42, "bonded": "Si to 2 Si and 1 Ti; F to 1 Si"}}, "at_the_top": {"bonds_to_the_slab_Å": {"Si5–Si(s)": [2.38, 2.62], "Si5–Ti(s)": [2.51], "F6–Si(s)": [1.86]}, "own_bonds_Å": {"C1–H2": 1.1, "C1–H3": 1.1, "C1–H4": 1.1, "C1–Si5": 1.88, "Si5–F6": 2.01}, "bader_charge_e": -0.49, "bader_charges_e": {"C1": -0.71, "H2": 0.04, "H3": 0.04, "H4": 0.04, "Si5": 0.99, "F6": -0.89}, "work_function_eV": {"clean": 4.95, "with_it": 4.66}, "d_band_centre_of_the_bonded_atoms_when_clean_eV": 1.01, "largest_move_of_a_slab_atom_Å": 0.16, "wavenumbers_cm-1": "169i 93 112 133 140 187 219 256 379 692 757 776 1223 1392 1398 2950 3031 3050", "structure_Å": "C1 0.00 0.00 2.82; H2 -0.70 -0.44 3.54; H3 0.98 -0.48 2.91; H4 0.11 1.07 3.04; Si5 -0.67 -0.21 1.08; F6 -2.57 0.04 1.71; Ti(s) -1.13 0.03 -1.37; Si(s) 1.49 0.28 -0.31; Si(s) -0.90 -2.39 0.14; Si(s) -3.43 -0.11 0.07"}}, "run_times": ["a search for a fragment's poses with the learned potential PET-MAD (96 atoms): 1,220 s on 16 vCPUs (Intel Xeon).", "a search for a step's saddles with the learned potential PET-MAD (96 atoms): 779 s on 16 vCPUs (Intel Xeon).", "rev-vdW-DF2 search for a saddle and its ends in our DFT code, with the learned potential PET-MAD choosing the steps (96 atoms): 1,740 s on 16 vCPUs (Intel Xeon).", "rev-vdW-DF2 relaxation of a slab in our DFT code (90 atoms): 52 s on 16 vCPUs (Intel Xeon).", "rev-vdW-DF2 single point on a slab in our DFT code, with a search for lower electronic states, 3 runs (90 to 96 atoms): 31 to 283 s each on 16 vCPUs (AMD EPYC, Intel Xeon).", "r²SCAN+rVV10 single point on a slab in our DFT code, with a search for lower electronic states, 2 runs (90 to 96 atoms): 119 to 159 s each on 16 vCPUs (AMD EPYC).", "optB88-vdW single point on a slab in our DFT code, with a search for lower electronic states, 2 runs (90 to 96 atoms): 33 to 94 s each on 16 vCPUs (AMD EPYC, Intel Xeon).", "RPBE single point on a slab in our DFT code, with a search for lower electronic states, 2 runs (90 to 96 atoms): 44 to 51 s each on 16 vCPUs (AMD EPYC).", "searches for saddles and their ends with a learned potential, and not DFT (96 atoms): 22 s on one shared H100.", "rev-vdW-DF2 force constants of an adsorbate by finite differences in our DFT code (96 atoms): 1,809 s on 16 vCPUs (Intel Xeon)."]}